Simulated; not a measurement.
{"formula": "Ca2YSbO6", "space_group": "Pc", "property": "electric field gradients and quadrupole couplings", "method": {"name": "r²SCAN", "program": "dft", "known_error": "In our tests on 74 crystals, 83 quadrupole couplings of various elements lay typically 10% from the measured ones, and within 25% four times in five, though small ones can be far off."}, "notes": ["The gradients are for atoms at rest. Vzz is the tensor's principal value of largest size. A coupling is the size of eQVzz/h, for the isotope's tabulated quadrupole moment Q (Stone, IAEA, INDC(NDS)-0833, 2021). A site's number counts its element's sites in the structure's order.", "Spin–orbit coupling is left out, which can move the gradients at and beside Sb. In our tests it moved some heavy elements' by next to nothing, and Bi's in Bi₂Se₃ by over half.", "The remaining notes are on the crystal's structure and ground state.", "The gap in r²SCAN is typically 20 to 30% too narrow, by our tests."], "caution": "Some of these results are doubtful; see the notes after them.", "structure": {"cell": {"a": 5.541, "b": 5.836, "c": 9.735, "beta": 124.14}, "sites": [["Ca", "2a", 0, 0.198, 0], ["Ca", "2a", 0.2304, 0.245, 0.7466], ["Y", "2a", 0.4531, 0.3133, 0.4886], ["Sb", "2a", 0.7325, 0.2456, 0.2478], ["O", "2a", 0.0873, 0.0751, 0.3083], ["O", "2a", 0.393, 0.4288, 0.1975], ["O", "2a", 0.5012, 0.046, 0.6716], ["O", "2a", 0.6217, 0.318, 0.0194], ["O", "2a", 0.8208, 0.1857, 0.4749], ["O", "2a", 0.9948, 0.4793, 0.8285]], "relaxed_in": "r²SCAN", "starting_structure": "a guess, made by putting other elements into another crystal's structure, and relaxing or resizing it with learned potentials"}, "values": {"sites": {"Ca1": {"Vzz_1e21_V_per_m2": -3.34, "asymmetry": 0.47, "isotope": "43Ca", "quadrupole_coupling_size_MHz": 3.3, "highest_NQR_line_MHz": 0.69}, "Ca2": {"Vzz_1e21_V_per_m2": -2.04, "asymmetry": 0.81, "isotope": "43Ca", "quadrupole_coupling_size_MHz": 2.01, "highest_NQR_line_MHz": 0.401}, "Y": {"Vzz_1e21_V_per_m2": 9.78, "asymmetry": 1.0}, "Sb": {"Vzz_1e21_V_per_m2": -3.67, "asymmetry": 0.5, "Vzz_axis": "towards a neighbouring O", "isotope": "121Sb", "quadrupole_coupling_size_MHz": 48.2, "highest_NQR_line_MHz": 13.8}, "O1": {"Vzz_1e21_V_per_m2": 6.9, "asymmetry": 0.26, "isotope": "17O", "quadrupole_coupling_size_MHz": 4.27, "highest_NQR_line_MHz": 1.27}, "O2": {"Vzz_1e21_V_per_m2": 6.62, "asymmetry": 0.61, "isotope": "17O", "quadrupole_coupling_size_MHz": 4.1, "highest_NQR_line_MHz": 1.16}, "O3": {"Vzz_1e21_V_per_m2": 7.51, "asymmetry": 0.29, "isotope": "17O", "quadrupole_coupling_size_MHz": 4.65, "highest_NQR_line_MHz": 1.37}, "O4": {"Vzz_1e21_V_per_m2": 7.36, "asymmetry": 0.18, "isotope": "17O", "quadrupole_coupling_size_MHz": 4.55, "highest_NQR_line_MHz": 1.36}, "O5": {"Vzz_1e21_V_per_m2": 7.01, "asymmetry": 0.16, "isotope": "17O", "quadrupole_coupling_size_MHz": 4.34, "highest_NQR_line_MHz": 1.3}, "O6": {"Vzz_1e21_V_per_m2": 6.68, "asymmetry": 0.52, "isotope": "17O", "quadrupole_coupling_size_MHz": 4.13, "highest_NQR_line_MHz": 1.18}}}, "ground_state": {"method": "r²SCAN", "program": "dft", "energy_above_hull_meV_per_atom": 13, "magnetic_order": "none"}, "notes_on_the_results": {"notes": ["By Löwdin's projections, Sb's p orbital along the axis of Vzz holds 0.60 electrons, and the two across it 0.60 each on average. These counts move charge from anions to cations, so they compare only between sites with like neighbours, and to about 0.03 electron. In our tests an imbalance of under 0.2 electron followed the gradient poorly.", "Where the asymmetry is near 1, Vzz's sign and axis say little.", "The remaining notes are on the crystal's structure and ground state.", "The crystal lies 13 meV per atom above another structure of this formula, one from our own calculations in space group P2_1/c."]}, "run_times": {"this_property": ["r²SCAN single point with electric field gradients (20 atoms, 150 k-points): 13 s on 16 vCPUs (AMD EPYC).", "r²SCAN single point (20 atoms, 150 k-points): 21 s on 16 vCPUs (AMD EPYC).", "Together these used 9.1 vCPU-minutes."]}}